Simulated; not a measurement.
{"material": "Au₃In with Sn on 2 of 6 In sites", "family": "alloyed compounds of solder joints and wire bonds", "design": {"compound": "Au3In", "pad_additive": "none", "pad_percent": 30, "solder_additive": "Sn", "solder_percent": 30}, "formula": "Au9In2Sn", "started_from": "a measured structure of the plain compound (Zeitschrift für Metallkunde 50, 442, 1959; Crystallography Open Database 1510500)", "space_group_of_that_start": "Pmmn", "method": "r²SCAN, at 0 K, with the cell and atoms relaxed and without spin–orbit coupling", "check_against_measurements": {"summary": "For plain compounds the change of volume passed its check against diffraction, where differences between two missed by 1.6 percentage points (root mean square, 106 crystals), or 2.1 for those of Fe and Co (19). So did an additive's effect on it in alloys without Fe or Co, missing by 0.8 in 10 series. The heat was compared with calorimetry on 52 crystals, and on 11 additions, whose effects it missed by 3.7 kJ for each mole of atoms, against a bar of 2.5, and the energy above rivals is unchecked.", "properties": {"change of volume": {"bar": "missed, with an error in an additive's effect of 1.01 percentage points in alloys with Fe or Co, the only ones that missed, against a bar of 1 and 1.7 for predicting no change", "least_change_taken_as_resolved": "2.2 percentage points"}, "heat of reaction": {"bar": "missed, with an error in a change of 11 kJ for each mole of atoms, against a bar of 8 and 27 for predicting no change", "least_change_taken_as_resolved": "11.1 kJ/mol of atoms"}}}, "warnings": "The compound is in the lowest of the ordered structures that were tried, which isn't always the one that is known, and it may form only when hot or under pressure. Most measured compounds of Cu, Ni, Fe and Co give out more heat than is calculated, so a positive heat needn't mean that one doesn't form. The rivals are the elements and a list of binary compounds, calculated in the same way, with no solid solutions or ternary compounds. Phonons aren't tested.", "volume_change_on_forming_from_the_solid_elements_percent": -6.25, "heat_of_formation_kJ_per_mole_of_atoms": -10.11, "energy_above_its_rivals_kJ_per_mole_of_atoms": 2.17, "rivals_lowest_mixture_by_shares_of_the_atoms": {"Au": 0.111, "Au10In3": 0.722, "AuSn": 0.167}, "largest_move_of_an_atom_on_relaxing_angstrom": 0.06, "largest_strain_of_the_cells_shape_percent": 2.6, "passes_the_test_of_stability": true, "test_of_stability": "On relaxing, no atom moves by over 0.6 Å and the cell's shape strains by at most 12%. The crystal also lies at most 5 kJ for each mole of atoms above its rivals, or, if the compound without additives already lies above its own rivals, at most 5 kJ more than that.", "volume_cubic_angstrom_per_atom": 18.59, "density_g_per_cm3": 15.788, "structure_before_relaxing": {"cell_angstrom": [[7.1192, 0.0, 0.0], [3.2571, 6.9267, 0.0], [0.605, 1.4785, 9.1395]], "symbols": ["Au", "Au", "Au", "Au", "Au", "Au", "In", "In", "Au", "Au", "Au", "Au", "Au", "Au", "Sn", "In", "Au", "Au", "Au", "Au", "Au", "Au", "In", "Sn"], "fractional_positions": [[0.88667, 0.80667, 0.94333], [0.11333, 0.19333, 0.05667], [0.30533, 0.47233, 0.02767], [0.36133, 0.19433, 0.30567], [0.472, 0.139, 0.861], [0.528, 0.861, 0.139], [0.72, 0.14, 0.11], [0.28, 0.86, 0.89], [0.55333, 0.47333, 0.27667], [0.78, 0.86, 0.39], [0.972, 0.139, 0.361], [0.028, 0.861, 0.639], [0.13867, 0.80567, 0.19433], [0.19467, 0.52767, 0.47233], [0.38667, 0.80667, 0.44333], [0.94667, 0.52667, 0.22333], [0.22, 0.14, 0.61], [0.44667, 0.52667, 0.72333], [0.63867, 0.80567, 0.69433], [0.69467, 0.52767, 0.97233], [0.80533, 0.47233, 0.52767], [0.86133, 0.19433, 0.80567], [0.05333, 0.47333, 0.77667], [0.61333, 0.19333, 0.55667]]}, "structure_after_relaxing": {"cell_angstrom": [[7.005, -0.0147, 0.0136], [3.191, 7.0073, 0.1257], [0.6101, 1.6536, 9.1102]], "symbols": ["Au", "Au", "Au", "Au", "Au", "Au", "In", "In", "Au", "Au", "Au", "Au", "Au", "Au", "Sn", "In", "Au", "Au", "Au", "Au", "Au", "Au", "In", "Sn"], "fractional_positions": [[0.89225, 0.80552, 0.94509], [0.10775, 0.19448, 0.05491], [0.30384, 0.47433, 0.02798], [0.36163, 0.19473, 0.30054], [0.47138, 0.14007, 0.86455], [0.52862, 0.85993, 0.13545], [0.71967, 0.13978, 0.11053], [0.28033, 0.86022, 0.88947], [0.56313, 0.46755, 0.27689], [0.77961, 0.8612, 0.38432], [0.97743, 0.13809, 0.36087], [0.02257, 0.86191, 0.63913], [0.1415, 0.80131, 0.19032], [0.19036, 0.52956, 0.4704], [0.38669, 0.80662, 0.44174], [0.9473, 0.5258, 0.22337], [0.22039, 0.1388, 0.61568], [0.43687, 0.53245, 0.72311], [0.63837, 0.80527, 0.69946], [0.69616, 0.52567, 0.97202], [0.80964, 0.47044, 0.5296], [0.8585, 0.19869, 0.80968], [0.0527, 0.4742, 0.77663], [0.61331, 0.19338, 0.55826]]}, "additives_sites": "One ordered arrangement, the lowest that the learned potential PET-MAD found on relaxing candidates. It also gave the starting volume.", "unused_percentage": "Where the design's additive is \"none\", nothing is added, and the percentage beside it has no effect.", "run_times": ["search of arrangements with the learned potential PET-MAD (24 atoms): 33 s on 16 vCPUs (AMD EPYC).", "r²SCAN relaxation of the cell (24 atoms): 784 s on 16 vCPUs (Intel Xeon).", "r²SCAN relaxation of the cell (24 atoms): 593 s on 60 vCPUs (Intel Xeon).", "r²SCAN bands in the DFT code (24 atoms): 240 s on 60 vCPUs (AMD EPYC)."]}